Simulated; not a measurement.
{"formula": "CaIrIn3Ga", "space_group": "Pmma", "property": "electric field gradients and quadrupole couplings", "method": {"name": "r²SCAN", "program": "dft", "known_error": "These runs use's own PAW data, which differ from the ground state's."}, "notes": ["The gradients are for atoms at rest. Vzz is the tensor's principal value of largest size. A coupling is the size of eQVzz/h, for the isotope's tabulated quadrupole moment Q (Stone, IAEA, INDC(NDS)-0833, 2021). A site's number counts its element's sites in the structure's order.", "Spin–orbit coupling is left out, which can move the gradients at and beside Ir and In. In our tests it moved some heavy elements' by next to nothing, and Bi's in Bi₂Se₃ by over half."], "caution": "Some of these results are doubtful; see the notes after them.", "structure": {"cell": {"a": 8.758, "b": 4.131, "c": 7.343}, "sites": [["Ca", "2e", 0.25, 0, 0.3814], ["Ir", "2e", 0.25, 0, 0.8135], ["In", "2a", 0, 0, 0], ["In", "4j", 0.0649, 0.5, 0.6833], ["Ga", "2f", 0.25, 0.5, 0.0477]], "relaxed_in": "r²SCAN", "starting_structure": "a calculated one from the Open Quantum Materials Database"}, "values": {"sites": {"Ca": {"Vzz_1e21_V_per_m2": -2.24, "asymmetry": 0.91, "isotope": "43Ca", "quadrupole_coupling_size_MHz": 2.21, "highest_NQR_line_MHz": 0.432}, "Ir": {"Vzz_1e21_V_per_m2": -2.69, "asymmetry": 0.69, "Vzz_axis": "along c", "isotope": "191Ir", "quadrupole_coupling_size_MHz": 53.1, "highest_NQR_line_MHz": 28.6}, "In1": {"Vzz_1e21_V_per_m2": -30.0, "asymmetry": 0.17, "isotope": "115In", "quadrupole_coupling_size_MHz": 559, "highest_NQR_line_MHz": 93.0}, "In2": {"Vzz_1e21_V_per_m2": 10.9, "asymmetry": 0.04, "isotope": "115In", "quadrupole_coupling_size_MHz": 204, "highest_NQR_line_MHz": 33.9}, "Ga": {"Vzz_1e21_V_per_m2": 6.92, "asymmetry": 0.51, "isotope": "69Ga", "quadrupole_coupling_size_MHz": 28.6, "highest_NQR_line_MHz": 14.9}}}, "ground_state": {"method": "r²SCAN", "program": "dft", "energy_above_hull_meV_per_atom": 49, "magnetic_order": "none"}, "notes_on_the_results": {"notes": ["At Ir, a coarser mesh of k-points changes the gradient by 14%.", "By Löwdin's projections in the DFT code, Ir's d orbitals hold 8.20 electrons, and dxy + dx²−y² − (dxz + dyz)/2 − dz² is −0.06, with z along the axis of Vzz. These counts move charge from anions to cations, so they compare only between sites with like neighbours, and to about 0.03 electron. A positive imbalance makes Vzz more positive, but uneven p orbitals, which aren't counted, often outweigh it.", "The gradient at Ir is less sure than the known error says.", "At Ca, In1, In2 and Ga, a coarser mesh of k-points may change the gradient by up to a quarter, or by 0.04 × 10²¹ V/m² where it is small.", "Where the asymmetry is near 1, Vzz's sign and axis say little."]}, "run_times": {"this_property": ["r²SCAN single point with electric field gradients (12 atoms, 660 k-points): 2.0 min on 4 vCPUs (Intel Xeon).", "r²SCAN single point with electric field gradients on a coarser k-mesh as a check (12 atoms, 320 k-points): 31 s on 4 vCPUs (Intel Xeon).", "r²SCAN single point (12 atoms, 320 k-points): 71 s on 4 vCPUs (AMD EPYC).", "Together these used 15 vCPU-minutes."]}}